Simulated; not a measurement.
{"formula": "RaLa2CoS5", "space_group": "I4/mcm", "property": "band gap", "method": {"name": "HSE06, without phonons or spin–orbit coupling, but for the values that name the coupling", "program": "dft", "known_error": "In our tests on 44 magnetic insulators of 3d metals, HSE06 missed the measured gap, mostly an edge of absorption, by 0.7 eV on average, and was usually too wide."}, "notes": ["HSE06's band edges were sought on its k-mesh, at points where the ground state's bands lie at or near their edges, and where its own levels pointed to a narrower gap. So a place that symmetry doesn't fix is usually taken from those bands, and is only rough.", "HSE06 can open a false gap in a magnetic chalcogenide, pnictide or intermetallic compound of V, Cr, Fe, Co or Ni that is really a metal, or make a real gap far too wide: in one of our tests three times the measured one.", "That is with the moments along c, and is only an estimate, since a magnet's band edges may be other states in the two methods.", "Coordinates of k are in the reciprocal axes of the conventional cell.", "The remaining notes are on the crystal's structure and ground state.", "Nearly all the compounds of Ra from which the hull is built are copies of like elements' compounds, so a missing competing phase is likelier than usual.", "r²SCAN can choose the wrong magnetic order, or give one to a crystal that really has none."], "structure": {"cell": {"a": 8.029, "c": 13.708}, "sites": [["Ra", "4a", 0, 0, 0.25], ["La", "8h", 0.165, 0.665, 0], ["Co", "4b", 0, 0.5, 0.25], ["S", "4c", 0, 0, 0], ["S", "16l", 0.1449, 0.6449, 0.3639]], "relaxed_in": "r²SCAN", "starting_structure": "a guess, made by putting other elements into another crystal's structure, with its cell estimated from like compounds, by learned potentials and a fit to DFT's volumes"}, "values": {"band_gap_eV": 2.49, "gap_type": "indirect", "valence_top_at": "near k = (0.27, 0.27, 0)", "conduction_bottom_at": "zone-boundary point k = (0, 0, 1)", "least_direct_gap_eV": 2.59, "least_direct_gap_at": "zone-boundary point k = (0, 0, 1)", "band_gap_with_spin_orbit_eV": 2.48}, "ground_state": {"method": "r²SCAN", "program": "dft", "energy_above_hull_meV_per_atom": 0, "band_gap_eV": 1.22, "band_gap_with_spin_orbit_eV": 1.22, "magnetic_order": "antiferromagnetic"}, "notes_on_the_results": {"notes": ["The gap with spin–orbit coupling is HSE06's, less the 0.01 eV that the coupling takes from the gap in r²SCAN on this structure."]}, "run_times": {"this_property": ["HSE06 single point with band energies (18 atoms, 16 k-points, bands at 5 k-points, spin-polarised): 1.9 min on 32 vCPUs (Intel Xeon)."]}}